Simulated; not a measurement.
{"formula": "TbCo3Ga2", "space_group": "P6/mmm", "property": "magnetic ground state among collinear orders", "method": {"name": "r²SCAN", "program": "our DFT code", "known_error": "On metals of V to Ni other than oxides and halides in our tests, it told rightly whether a magnet has a net moment or is an antiferromagnet in 82 of 96, made strong magnets' net moments 14% too large on average, and gave moments to 13 of 22 that have no magnetic order. Its competing phases and elements may have used any of our builds. Put on one zero, their energies agreed within 0.13 meV per atom in nine of ten, but about one magnetic run in fifty ended in another state."}, "notes": ["The moments are spins alone, and a site's is that within a sphere whose radius is about 0.4 of its atom's shortest bond.", "A label such as Tb1 counts that element's sites, in the structure's order.", "Tb is calculated as trivalent, with its 4f electrons held in the core, so their moment and levels are left out. Its PAW file is pslibrary's, regenerated with an added f projector that was set by agreement with VASP.", "r²SCAN puts the magnetic metals Cr, Fe and Co too low in energy beside many of their compounds, so one that has been made can seem unstable, most of all where that element is among its competing phases.", "Plain r²SCAN's moments in the antiferromagnetic metals that we tested were about right where the measured ones are large, but 1 to 2 μB too high where those are about 2 μB or less. Plain r²SCAN also gives moments, small or large, to many metals that have no magnetic order."], "caution": "Some of these results are doubtful; see the notes after them.", "structure": {"cell": {"a": 8.773, "c": 3.991}, "sites": [["Tb", "1a", 0, 0, 0], ["Tb", "2d", "1/3", "2/3", 0.5], ["Co", "3f", 0.5, 0, 0], ["Co", "6l", 0.1852, 0.3704, 0], ["Ga", "6k", 0.3074, 0, 0.5]], "relaxed_in": "r²SCAN", "starting_structure": "a calculated one from the Materials Project"}, "values": {"magnetic_order_without_4f_moments": "antiferromagnetic", "kind_of_order_is_decided_in_this_method": true, "net_moment_without_4f_moments_μB_per_formula_unit": 0.0, "site_moments_without_4f_moments_μB": {"Tb1": [0.16, -0.16], "Co1": [1.85, -1.85], "Co2": [1.23, -1.23]}, "list_of_orders": [{"order": "the ground state's order (spins opposed in none of the Co1–Co2 pairs at 2.40 Å, none of the Co2–Co2 pairs at 3.90 Å and all of the Co1–Co1 pairs at 3.99 Å)", "energy_meV_per_magnetic_atom": -16.8}, {"order": "parallel spins", "energy_meV_per_magnetic_atom": 0}, {"order": "spins opposed in 1/3 of the Co1–Co2 pairs at 2.40 Å, none of the Co2–Co2 pairs at 3.90 Å and all of the Co1–Co1 pairs at 3.99 Å", "energy_meV_per_magnetic_atom": 17.9}]}, "ground_state": {"method": "r²SCAN", "program": "our DFT code", "energy_above_hull_meV_per_atom": 72}, "notes_on_the_results": {"notes": ["By their coarse meshes of k-points, the list's energies can be several meV off.", "Another structure of this formula, one from the Materials Project in space group P6/mmm too but with its atoms arranged differently, lies 19 meV per atom below the crystal.", "Spins are parallel out to 3.90 Å, and opposed in all of the Co1–Co1 pairs at 3.99 Å and in all of the Co2–Co2 pairs at 3.99 Å. The spins form alternating (001) layers, 4.0 Å apart.", "This is the lowest state found from 40 collinear starts. The list's distances and energies, per Co, are from rougher runs with fewer k-points, on the structure relaxed from parallel spins. With the full k-points, and relaxed only where that promised a gain, this state lies 15.5 meV per Co below parallel spins. Relaxing this order promised next to no gain, so its structure is the one to which the parallel start relaxed. The list leaves out further states, from +28 up."]}}